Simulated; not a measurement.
{"subject": "A step of wet etching: the Si–O bond of Si(OH)₂F–OH, attacked in water by HF₂⁻ with NH₄⁺, with 3 further water molecules", "context": "The molecule can be a dissolved product of etching. The etchant is met in buffered HF. Clusters and etchants are crossed systematically, so this needn't be a workable etch, and one step's rate isn't a film's etch rate.", "cluster_smiles": "O[Si:1](O)(F)[OH:2]", "etchant_smiles": "[F-:3].F.[NH4+]", "numbered_atoms": "1 is the centre, 2 leaves it, and 3 or an atom like it attacks. Protons on N, O, S and halogens are free to move, so the names are of the starting forms.", "total_charge": 0, "method": {"search": "A learned potential (OrbMol-v2), with a correction for the solvent that we fitted to DFT, searched at random for the complexes, intermediates and saddles, with protons passing directly or by way of the other molecules. It kept only paths on which the named etchant breaks the named bond, though a water may bind the centre too, and which leave the cluster's other bonds whole. So an attack by another of the molecules, on another bond or on a capping group may be faster. Most of that search ran on a quicker network that we taught to copy the potential, which then refined the lowest. All structures are closed shells, so no path by way of radicals, or of the solid's own electrons and holes, was searched.", "structures_and_vibrations": "B3LYP-D4 in PySCF, in a C-PCM continuum of water with SMD's radii (but at least 2 Å for metals), then converged the lowest candidates, followed each saddle downhill to both its ends by relaxations in short steps, and gave the vibrations, by differences of its forces. Its basis is def2-SVP on H to F, and def2-TZVP on heavier atoms without the main groups' f functions, with diffuse functions on N, chalcogens and halogens. Every structure, vibration and energy here is from DFT or beyond. ", "energies": "Final energies are single points by PySCF, in the def2-TZVPD basis with density fitting, in SMD's continuum of water at 25 °C, with SMD18's radii for Br and I and at least 2 Å for each metal. Elements past Kr have def2's scalar-relativistic core potentials, and there is no other relativity, no spin–orbit coupling and no counterpoise correction. The second continuum is C-PCM, with 1.2 times the van der Waals radii (1.32 Å for H, and at least 2.4 Å for metals) and no surface tensions. The values in a vacuum are on the same structures. There most ions with two or more negative charges don't bind their last electrons, which only the basis holds in. CCSD(T) is a composite estimate of its basis limit in a vacuum, with ωB97M-V's solvation energy added: Hartree–Fock in quadruple zeta, MP2's correlation extrapolated from triple and quadruple zeta (both by PySCF), and Psi4's DLPNO-CCSD(T) less its local MP2 in triple zeta, with its normal cut-offs, but for a tight one on pairs and looser ones on triples. The bases are jun-cc-pV(n+d)Z for H, B to F and Al to Cl, cc-pwCVnZ for the d block, and aug-cc-pwCVnZ less its highest diffuse shell for the heavier p block, with core potentials from Cu on. The d block's outer cores and the heavier p block's d shells are correlated, and other cores are frozen. On 14 small reactions of ours, the local approximation was 0.014 eV (0.6% of their mean size) from canonical CCSD(T) on average, and at most 0.04 eV (3%), and bound every complex a little too weakly.", "charges_and_bond_orders": "Charges, Wiberg's bond orders (both in intrinsic atomic orbitals) and frontier levels are ωB97M-V's in SMD. Atoms are numbered by their lines in that point's own structure, and angles are in degrees.", "free_energies": "A free energy adds to each method's energy the zero-point and thermal terms of a rigid rotor and harmonic oscillator, with Grimme's free-rotor entropy for soft modes, at 1 mol/L. Each state is the lowest arrangement that was found for it, with no symmetry number or entropy of conformers, so values are for one bond. Changes of conformer and of hydrogen bonds, the moves of protons away from an intermediate's centre or within the reactants' and products' complexes, and a metal's uptake of water are all taken to be fast.", "barriers_and_rates": "The barrier is the largest rise in free energy along the path, from the separate reactants, their complex, or any intermediate that is reached before that rise's top. B3LYP-D4, with estimated thermal terms, judges which minima off the path are so reached. But where such a minimum seemed deep enough to raise the barrier, and its way in lay within about 30 kJ/mol of that top, ωB97M-V at 25 °C settles it for all methods. Every method's barrier is along the path that is lowest by ωB97M-V, which needn't be its own lowest. Rates are Eyring's, with no tunnelling or recrossing. The continuum is that of pure water at 25 °C at every temperature, which is a rough stand-in for a hot or concentrated bath, and its own entropy is counted in the energy. Bringing molecules together costs a gas's entropy here, so a barrier from the separate reactants probably grows too fast with temperature, by roughly 15 kJ/mol in 100 K, and these rates give no reliable activation energy."}, "known_errors": "These calculations missed their check against measurements, in every method. On 31 measured rates of molecules in water, ωB97M-V's barriers are 13 kJ/mol (17%) off on average, which is over a hundredfold in rate. It orders 49 of 53 clearly different pairs of molecules' rates rightly, but its differences are about as far off as the measured ones are large. Against 19 etch rates of Si, Ge and their compounds, each taken as one site's barrier, it's 27 kJ/mol (30%) off, and orders only 16 of 21 clear pairs rightly, so it doesn't predict selectivities. Its 22 activation energies are 30 kJ/mol (51%) too low on average. No molecule tested an oxidation, fluoride's attack on Si, or any bond of Si or Ge but Si–O, and nothing tested HfO₂, ZrO₂, a low-k film or any III–V compound but AlN. For Si–O bonds, ωB97M-V's barriers are 13 kJ/mol (19%) too high on average for four methylsiloxanes with H₃O⁺ and OH⁻, but 30 (30%) too low against six etch rates of silica. In our own tests, three new searches in place of the one, with an earlier and less thorough way of following them up, moved 102 barriers by 4 kJ/mol (6%) on average, 13 of them by over 10, and by at most 26. Converging and vibrating the structures again in a triple-zeta basis on every atom moved 21 smaller cases' barriers by 1.2 kJ/mol (1.4%) on average, and by at most 4. The forces leave out the grid's response. Adding it, on a finer grid, moved 34 structures' free energies by 0.3 kJ/mol on average (0.4% of a typical barrier), and by at most 3.", "separate_reactants": {"about": "The zero of every level is the cluster alone at 1 mol/L, and the etchant together with its waters at 1 mol/L, each in the continuum. That leaves out the coming together of HF₂⁻ and NH₄⁺ from a dilute bath, whose free energy is +11 kJ/mol by ωB97M-V at 1 mol/L, from three waters round each.", "cluster": {"centre": "Si2", "centre's_charge": 2.03, "centre's_neighbours": [{"atoms": "Si2–O4", "group": "OH, which leaves", "length_ang": 1.617, "bond_order": 0.77, "charge": -0.91, "hydrogen_bonds_accepted": 0}, {"atoms": "Si2–O1", "group": "OH", "length_ang": 1.621, "bond_order": 0.77, "charge": -0.91, "hydrogen_bonds_accepted": 0, "angle_from_the_leaving_atom": 104}, {"atoms": "Si2–O3", "group": "OH", "length_ang": 1.624, "bond_order": 0.77, "charge": -0.92, "hydrogen_bonds_accepted": 0, "angle_from_the_leaving_atom": 110}, {"atoms": "Si2–F5", "group": "F", "length_ang": 1.612, "bond_order": 0.62, "charge": -0.59, "hydrogen_bonds_accepted": 0, "angle_from_the_leaving_atom": 111}], "highest_filled_eV": -11.903, "lowest_empty_eV": 0.567}, "etchant_with_its_waters": {"molecules": "HF₂⁻ + NH₄⁺ + 3 H₂O", "highest_filled_eV": -11.541}}, "mechanism": "associative: the centre takes a new group, and the bond breaks afterwards", "lowest_path_found": [{"point": "the reactants' complex", "molecules": "SiH₃O₃F + HF₂⁻ + NH₄⁺ + 3 H₂O", "free_energy_at_25_C_kJ_per_mol": {"ωB97M-V": 4.0, "PBE0-D3(BJ)": -2.7, "r²SCAN-D4": -5.6, "LC-ωPBE-D3(BJ)": 5.6, "CCSD(T)": 6.0, "ωB97M-V in C-PCM": 3.6}, "energy_without_thermal_terms_by_ωB97M-V_kJ_per_mol": -58.3, "centre": "Si2", "centre's_charge": 1.99, "centre's_neighbours": [{"atoms": "Si2–O5", "group": "OH, which leaves", "length_ang": 1.621, "bond_order": 0.78, "charge": -0.94, "hydrogen_bonds_accepted": 0}, {"atoms": "Si2–O1", "group": "OH", "length_ang": 1.629, "bond_order": 0.76, "charge": -0.93, "hydrogen_bonds_accepted": 1, "angle_from_the_leaving_atom": 111}, {"atoms": "Si2–O3", "group": "OH", "length_ang": 1.618, "bond_order": 0.79, "charge": -0.95, "hydrogen_bonds_accepted": 0, "angle_from_the_leaving_atom": 116}, {"atoms": "Si2–F4", "group": "F", "length_ang": 1.611, "bond_order": 0.61, "charge": -0.59, "hydrogen_bonds_accepted": 0, "angle_from_the_leaving_atom": 104}]}, {"point": "saddle 1", "what": "Between the two ends of its descents, Si2–F6 forms and H15 moves from F6 to F7.", "unstable_mode_per_cm": "184i", "that_mode_mostly_changes": ["Si2–F6"], "free_energy_at_25_C_kJ_per_mol": {"ωB97M-V": 29.4, "PBE0-D3(BJ)": 32.7, "r²SCAN-D4": 24.7, "LC-ωPBE-D3(BJ)": 35.1, "CCSD(T)": 34.8, "ωB97M-V in C-PCM": 30.2}, "energy_without_thermal_terms_by_ωB97M-V_kJ_per_mol": -35.2, "centre": "Si2", "centre's_charge": 1.96, "centre's_neighbours": [{"atoms": "Si2–O5", "group": "OH, which leaves", "length_ang": 1.654, "bond_order": 0.71, "charge": -0.89, "hydrogen_bonds_accepted": 1}, {"atoms": "Si2–O1", "group": "OH", "length_ang": 1.641, "bond_order": 0.75, "charge": -0.91, "hydrogen_bonds_accepted": 0, "angle_from_the_leaving_atom": 119}, {"atoms": "Si2–O3", "group": "OH", "length_ang": 1.634, "bond_order": 0.75, "charge": -0.9, "hydrogen_bonds_accepted": 1, "angle_from_the_leaving_atom": 118}, {"atoms": "Si2–F4", "group": "F", "length_ang": 1.638, "bond_order": 0.56, "charge": -0.62, "hydrogen_bonds_accepted": 0, "angle_from_the_leaving_atom": 96}, {"atoms": "Si2–F6", "group": "F", "length_ang": 2.205, "bond_order": 0.2, "charge": -0.61, "hydrogen_bonds_accepted": 1, "angle_from_the_leaving_atom": 82}], "other_changing_bonds": [{"atoms": "F6–H15", "length_ang": 1.235, "bond_order": 0.33}, {"atoms": "F7–H15", "length_ang": 1.067, "bond_order": 0.48}]}, {"point": "intermediate 1", "what": "an adduct", "molecules": "SiH₃O₃F₂⁻ + HF + NH₄⁺ + 3 H₂O", "free_energy_at_25_C_kJ_per_mol": {"ωB97M-V": 7.9, "PBE0-D3(BJ)": 7.5, "r²SCAN-D4": 2.8, "LC-ωPBE-D3(BJ)": 10.2, "CCSD(T)": 9.1, "ωB97M-V in C-PCM": 9.0}, "energy_without_thermal_terms_by_ωB97M-V_kJ_per_mol": -63.4, "centre": "Si2", "centre's_charge": 1.96, "centre's_neighbours": [{"atoms": "Si2–O5", "group": "OH, which leaves", "length_ang": 1.687, "bond_order": 0.66, "charge": -0.88, "hydrogen_bonds_accepted": 1}, {"atoms": "Si2–O1", "group": "OH", "length_ang": 1.671, "bond_order": 0.71, "charge": -0.93, "hydrogen_bonds_accepted": 0, "angle_from_the_leaving_atom": 120}, {"atoms": "Si2–O3", "group": "OH", "length_ang": 1.684, "bond_order": 0.67, "charge": -0.89, "hydrogen_bonds_accepted": 1, "angle_from_the_leaving_atom": 119}, {"atoms": "Si2–F4", "group": "F", "length_ang": 1.728, "bond_order": 0.46, "charge": -0.63, "hydrogen_bonds_accepted": 1, "angle_from_the_leaving_atom": 89}, {"atoms": "Si2–F7", "group": "F", "length_ang": 1.714, "bond_order": 0.49, "charge": -0.66, "hydrogen_bonds_accepted": 0, "angle_from_the_leaving_atom": 91}]}, {"point": "saddle 2", "what": "Between the two ends of its descents, H14 moves from O11 to O5.", "unstable_mode_per_cm": "555i", "that_mode_mostly_changes": ["O11–H14", "O5–H14"], "free_energy_at_25_C_kJ_per_mol": {"ωB97M-V": 17.4, "PBE0-D3(BJ)": 13.1, "r²SCAN-D4": 2.5, "LC-ωPBE-D3(BJ)": 14.9, "CCSD(T)": 22.8, "ωB97M-V in C-PCM": 20.0}, "energy_without_thermal_terms_by_ωB97M-V_kJ_per_mol": -48.6, "note": "By ωB97M-V, with the thermal terms, it lies under a neighbouring minimum, and so is no barrier from that side.", "centre": "Si2", "centre's_charge": 1.97, "centre's_neighbours": [{"atoms": "Si2–O5", "group": "OH₂, which leaves", "length_ang": 1.709, "bond_order": 0.6, "charge": -0.79, "hydrogen_bonds_accepted": 0}, {"atoms": "Si2–O1", "group": "OH", "length_ang": 1.667, "bond_order": 0.72, "charge": -0.92, "hydrogen_bonds_accepted": 0, "angle_from_the_leaving_atom": 120}, {"atoms": "Si2–O3", "group": "OH", "length_ang": 1.681, "bond_order": 0.68, "charge": -0.89, "hydrogen_bonds_accepted": 1, "angle_from_the_leaving_atom": 118}, {"atoms": "Si2–F4", "group": "F", "length_ang": 1.692, "bond_order": 0.49, "charge": -0.66, "hydrogen_bonds_accepted": 0, "angle_from_the_leaving_atom": 89}, {"atoms": "Si2–F7", "group": "F", "length_ang": 1.717, "bond_order": 0.49, "charge": -0.66, "hydrogen_bonds_accepted": 0, "angle_from_the_leaving_atom": 89}], "other_changing_bonds": [{"atoms": "O5–H14", "length_ang": 1.203, "bond_order": 0.41}, {"atoms": "O11–H14", "length_ang": 1.209, "bond_order": 0.42}]}, {"point": "intermediate 2", "what": "an adduct", "molecules": "SiH₄O₃F₂ + F⁻ + NH₄⁺ + 3 H₂O", "free_energy_at_25_C_kJ_per_mol": {"ωB97M-V": 20.7, "PBE0-D3(BJ)": 19.3, "r²SCAN-D4": 12.3, "LC-ωPBE-D3(BJ)": 21.3, "CCSD(T)": 22.1, "ωB97M-V in C-PCM": 21.1}, "energy_without_thermal_terms_by_ωB97M-V_kJ_per_mol": -55.8, "centre": "Si2", "centre's_charge": 1.98, "centre's_neighbours": [{"atoms": "Si2–O5", "group": "OH₂, which leaves", "length_ang": 1.828, "bond_order": 0.44, "charge": -0.74, "hydrogen_bonds_accepted": 0}, {"atoms": "Si2–O1", "group": "OH", "length_ang": 1.658, "bond_order": 0.73, "charge": -0.92, "hydrogen_bonds_accepted": 0, "angle_from_the_leaving_atom": 87}, {"atoms": "Si2–O3", "group": "OH", "length_ang": 1.668, "bond_order": 0.69, "charge": -0.89, "hydrogen_bonds_accepted": 1, "angle_from_the_leaving_atom": 89}, {"atoms": "Si2–F4", "group": "F", "length_ang": 1.697, "bond_order": 0.53, "charge": -0.64, "hydrogen_bonds_accepted": 0, "angle_from_the_leaving_atom": 177}, {"atoms": "Si2–F6", "group": "F", "length_ang": 1.636, "bond_order": 0.59, "charge": -0.6, "hydrogen_bonds_accepted": 0, "angle_from_the_leaving_atom": 87}]}, {"point": "saddle 3", "what": "Between the two ends of its descents, Si2–O5 breaks.", "unstable_mode_per_cm": "56i", "that_mode_mostly_changes": ["Si2–O5"], "free_energy_at_25_C_kJ_per_mol": {"ωB97M-V": 27.2, "PBE0-D3(BJ)": 30.5, "r²SCAN-D4": 22.5, "LC-ωPBE-D3(BJ)": 34.7, "CCSD(T)": 28.6, "ωB97M-V in C-PCM": 25.5}, "energy_without_thermal_terms_by_ωB97M-V_kJ_per_mol": -44.1, "centre": "Si2", "centre's_charge": 2.01, "centre's_neighbours": [{"atoms": "Si2–O5", "group": "OH₂, which leaves", "length_ang": 2.344, "bond_order": 0.2, "charge": -0.78, "hydrogen_bonds_accepted": 0}, {"atoms": "Si2–O1", "group": "OH", "length_ang": 1.634, "bond_order": 0.76, "charge": -0.92, "hydrogen_bonds_accepted": 0, "angle_from_the_leaving_atom": 80}, {"atoms": "Si2–O3", "group": "OH", "length_ang": 1.613, "bond_order": 0.81, "charge": -0.93, "hydrogen_bonds_accepted": 0, "angle_from_the_leaving_atom": 88}, {"atoms": "Si2–F4", "group": "F", "length_ang": 1.614, "bond_order": 0.61, "charge": -0.59, "hydrogen_bonds_accepted": 0, "angle_from_the_leaving_atom": 78}, {"atoms": "Si2–F6", "group": "F", "length_ang": 1.633, "bond_order": 0.57, "charge": -0.62, "hydrogen_bonds_accepted": 0, "angle_from_the_leaving_atom": 173}]}, {"point": "the products' complex", "molecules": "SiH₂O₂F₃⁻ + NH₄⁺ + 4 H₂O", "free_energy_at_25_C_kJ_per_mol": {"ωB97M-V": -14.8, "PBE0-D3(BJ)": -9.4, "r²SCAN-D4": -14.4, "LC-ωPBE-D3(BJ)": -6.4, "CCSD(T)": -18.1, "ωB97M-V in C-PCM": -16.1}, "energy_without_thermal_terms_by_ωB97M-V_kJ_per_mol": -86.3, "centre": "Si2", "centre's_charge": 2.0, "centre's_neighbours": [{"atoms": "Si2–O5", "group": "OH₂, which leaves", "length_ang": 4.624, "bond_order": 0, "charge": -0.81, "hydrogen_bonds_accepted": 1}, {"atoms": "Si2–O1", "group": "OH", "length_ang": 1.673, "bond_order": 0.69, "charge": -0.89, "hydrogen_bonds_accepted": 1}, {"atoms": "Si2–O3", "group": "OH", "length_ang": 1.672, "bond_order": 0.69, "charge": -0.88, "hydrogen_bonds_accepted": 1}, {"atoms": "Si2–F4", "group": "F", "length_ang": 1.708, "bond_order": 0.48, "charge": -0.62, "hydrogen_bonds_accepted": 1}, {"atoms": "Si2–F6", "group": "F", "length_ang": 1.71, "bond_order": 0.51, "charge": -0.66, "hydrogen_bonds_accepted": 0}, {"atoms": "Si2–F7", "group": "F", "length_ang": 1.64, "bond_order": 0.59, "charge": -0.61, "hydrogen_bonds_accepted": 0}]}], "barrier": {"at_25_C_kJ_per_mol": {"ωB97M-V": 29.4, "PBE0-D3(BJ)": 35.5, "r²SCAN-D4": 30.3, "LC-ωPBE-D3(BJ)": 35.1, "CCSD(T)": 34.8, "ωB97M-V in C-PCM": 30.2}, "range_over_the_methods_kJ_per_mol": 6.1, "that_range_as_percent_of_ωB97M-V's_barrier": 21, "by_ωB97M-V_it_runs": "from the separate reactants to saddle 1", "its_parts_by_ωB97M-V_kJ_per_mol": {"energy_in_a_vacuum": -26.3, "the_continuum": -8.9, "zero_point_energy": 12.1, "thermal_enthalpy": -2.2, "minus_T_times_entropy": 54.8}, "the_same_rise_by_the_structures'_B3LYP-D4_kJ_per_mol": 32.7}, "rates": [{"celsius": 25, "barrier_by_ωB97M-V_kJ_per_mol": 29.4, "log10_of_the_rate_per_second_with_1_mol_per_L_of_etchant_with_its_parts_together": {"ωB97M-V": 7.6, "PBE0-D3(BJ)": 6.6, "r²SCAN-D4": 7.5, "LC-ωPBE-D3(BJ)": 6.6, "CCSD(T)": 6.7, "ωB97M-V in C-PCM": 7.5}}, {"celsius": 80, "barrier_by_ωB97M-V_kJ_per_mol": 39.9, "log10_of_the_rate_per_second_with_1_mol_per_L_of_etchant_with_its_parts_together": {"ωB97M-V": 7.0, "PBE0-D3(BJ)": 6.5, "r²SCAN-D4": 7.7, "LC-ωPBE-D3(BJ)": 6.1, "CCSD(T)": 6.2, "ωB97M-V in C-PCM": 6.9}}], "net_reaction": {"about": "That bond's reaction with the neutral reagent, between separate molecules in the continuum with no explicit water, each at 1 mol/L but for water, which is pure. Against eight measured equilibria, ωB97M-V's net reactions are 28 kJ/mol (109%) too favourable for the four in which HF replaces a borate's OH, and 6 (47%) off on average for the rest. Against the NBS tables (Wagman et al., J. Phys. Chem. Ref. Data 11, Suppl. 2, 1982), ωB97M-V in SMD hydrates a lone HF 14 kJ/mol (43%) too weakly, and a water 4 kJ/mol (16%) too strongly, which by itself makes the side with HF too high.", "smiles": "F + O[Si](O)(O)F >> O + O[Si](O)(F)F", "free_energy_at_25_C_kJ_per_mol": {"ωB97M-V": -28.8, "PBE0-D3(BJ)": -27.6, "r²SCAN-D4": -31.4, "LC-ωPBE-D3(BJ)": -27.3, "CCSD(T)": -30.2, "ωB97M-V in C-PCM": -26.2}, "energy_without_thermal_terms_by_ωB97M-V_kJ_per_mol": -37.9}, "other_saddles_or_held_points": {"about": "These are the structures' own B3LYP-D4 energies, with no thermal terms, above the reactants' complex. None is on the paths above.", "list": [{"between": ["the products' complex", "intermediate 1"], "is_a_saddle": true, "energy_kJ_per_mol": 55.2, "changing_bonds_ang": ["Si–O 1.95", "O–H 1.07", "F–H 1.32"]}]}, "starts_in_the_search": 10411, "series": ["Si–OH, with OH or F on the centre, in which what changes is the number of F groups on the centre", "Si(OH)₂F–OH with each etchant"], "structures_ang": {"the separate cluster": ["O -1.087 -1.129 0.441", "Si -0.142 0.113 -0.001", "O 1.451 -0.195 -0.054", "O -0.678 0.520 -1.471", "F -0.366 1.325 1.038", "H -0.945 -1.585 1.284", "H 1.980 -0.239 0.757", "H -0.212 1.190 -1.994"], "the reactants' complex": ["O 1.895 0.560 0.291", "Si 1.657 1.041 -1.247", "O 1.531 -0.202 -2.273", "F 2.972 1.839 -1.726", "O 0.473 2.145 -1.332", "F -2.097 -1.080 -0.072", "F -0.919 -1.647 1.807", "N -0.162 1.065 2.201", "O -1.824 1.572 -0.066", "O 1.649 -1.974 0.971", "O -0.594 -1.776 -2.176", "H 1.883 -0.422 0.499", "H 0.719 -0.788 -2.249", "H -0.402 1.955 -0.897", "H -1.504 -1.389 0.901", "H -0.444 0.084 2.370", "H -0.885 1.503 1.599", "H 0.727 1.051 1.664", "H -0.057 1.574 3.083", "H -2.038 0.610 -0.140", "H -2.631 2.053 -0.305", "H 0.713 -1.965 1.273", "H 1.666 -2.583 0.216", "H -1.145 -1.699 -2.969", "H -1.183 -1.524 -1.424"], "saddle 1": ["O -0.408 -1.909 -3.063", "Si 0.149 -0.769 -2.023", "O -0.898 0.307 -1.379", "F 0.804 0.232 -3.142", "O 1.554 -1.059 -1.199", "F -0.647 -2.208 -0.554", "F -0.881 -1.838 1.705", "N 0.673 0.371 2.546", "O -2.677 -0.011 0.626", "O 0.187 2.752 -0.660", "O 2.230 1.209 0.400", "H -0.852 -2.658 -2.638", "H -1.534 0.090 -0.649", "H 1.486 -1.743 -0.516", "H -0.757 -2.024 0.662", "H 1.297 0.688 1.755", "H 0.025 1.128 2.792", "H 1.240 0.139 3.368", "H 0.127 -0.462 2.253", "H -2.211 -0.588 1.263", "H -2.772 0.841 1.078", "H 0.378 3.275 -1.454", "H -0.267 1.942 -0.991", "H 2.149 0.429 -0.187", "H 1.605 1.864 0.008"], "intermediate 1": ["O 1.972 -1.418 -3.051", "Si 0.773 -1.375 -1.889", "O 1.091 -1.853 -0.305", "F 1.218 0.231 -1.436", "O -0.763 -0.796 -2.273", "F -2.745 -0.201 1.199", "F 0.318 -2.970 -2.322", "N -0.074 -0.630 1.960", "O 0.829 2.056 2.516", "O 0.114 2.379 -0.175", "O -2.096 0.973 -0.752", "H 2.490 -0.602 -3.105", "H 0.961 -2.802 -0.160", "H -1.639 0.316 -1.348", "H -1.362 -1.483 -2.602", "H -1.090 -0.533 1.763", "H 0.061 -1.258 2.758", "H 0.401 -1.033 1.120", "H 0.318 0.305 2.188", "H 0.312 2.536 3.183", "H 1.757 2.240 2.735", "H 0.625 1.661 -0.604", "H 0.360 2.328 0.774", "H -2.470 0.335 0.305", "H -1.362 1.592 -0.479"], "saddle 2": ["O 2.482 -0.856 -2.492", "Si 1.526 -0.348 -1.224", "O 1.945 -0.638 0.378", "F 0.706 -1.828 -1.249", "O 0.039 0.431 -1.543", "F -2.226 -0.469 1.299", "F 2.290 1.189 -1.185", "N -0.082 -1.967 1.795", "O -1.237 1.929 1.720", "O -0.479 2.855 -0.719", "O -2.139 -0.525 -1.156", "H 3.131 -0.199 -2.779", "H 2.430 0.083 0.805", "H -1.032 -0.093 -1.381", "H -0.054 1.409 -1.313", "H 0.093 -2.063 2.800", "H 0.730 -1.497 1.334", "H -0.204 -2.901 1.390", "H -0.956 -1.393 1.634", "H -0.471 1.802 2.299", "H -1.610 1.017 1.582", "H -0.734 2.585 0.203", "H 0.272 3.458 -0.613", "H -2.194 -1.444 -1.462", "H -2.227 -0.539 -0.123"], "intermediate 2": ["O -0.944 -2.200 -2.356", "Si -0.280 -0.684 -2.444", "O -1.019 0.657 -1.781", "F -0.924 -0.384 -3.985", "O 0.487 -1.038 -0.823", "F 1.239 -0.468 -3.012", "F -0.830 0.198 2.679", "N -0.751 1.958 0.715", "O 1.743 0.420 2.867", "O 2.151 0.663 0.207", "O -0.977 -1.834 1.138", "H -1.508 -2.431 -3.109", "H -1.552 1.174 -2.403", "H 1.146 -0.366 -0.439", "H -0.976 -1.058 1.778", "H -0.817 1.266 1.519", "H 0.164 2.418 0.738", "H -1.482 2.670 0.805", "H -0.857 1.463 -0.197", "H 2.111 -0.398 3.233", "H 0.752 0.291 2.867", "H 2.075 0.568 1.196", "H 3.069 0.437 -0.006", "H -0.118 -1.362 -0.065", "H -1.902 -1.960 0.877"], "saddle 3": ["O -1.894 -2.325 2.141", "Si -0.375 -2.366 1.540", "O 0.766 -1.311 1.971", "F -0.223 -3.000 0.064", "O -1.297 -0.679 0.197", "F 0.148 -3.658 2.390", "F -0.400 -0.458 -2.222", "N 2.015 -0.237 -1.259", "O 1.273 1.173 1.106", "O -1.141 2.129 0.426", "O -1.126 2.035 -2.274", "H -2.477 -1.676 1.718", "H 0.850 -0.387 1.622", "H -0.962 -0.649 -0.744", "H -1.318 0.258 0.481", "H 1.059 -0.359 -1.719", "H 2.666 0.223 -1.903", "H 1.894 0.342 -0.403", "H 2.398 -1.151 -0.997", "H 1.808 1.711 1.708", "H 0.439 1.679 0.930", "H -1.679 2.841 0.804", "H -1.177 2.232 -0.563", "H -0.418 2.549 -2.689", "H -0.829 1.082 -2.326"], "the products' complex": ["O -2.458 0.508 -0.975", "Si -1.289 0.140 -2.113", "O 0.286 0.694 -2.013", "F -0.834 -1.215 -1.177", "O 0.605 2.054 1.645", "F -1.746 1.473 -3.081", "F -1.689 -0.874 -3.339", "N 1.937 -0.445 1.450", "O -1.748 0.665 1.710", "O -0.544 -1.872 1.445", "O 2.586 -0.580 -1.298", "H -2.989 1.285 -1.204", "H 0.449 1.522 -2.487", "H 1.744 -0.166 -1.612", "H -1.400 -0.242 1.838", "H 0.697 2.564 2.464", "H 2.278 -0.544 0.466", "H 2.694 -0.644 2.111", "H 1.575 0.525 1.592", "H -0.288 1.624 1.704", "H -2.048 0.654 0.772", "H -0.706 -1.784 0.482", "H -0.845 -2.760 1.689", "H 2.579 -1.477 -1.664", "H 1.149 -1.106 1.594"]}, "run_times": ["search by a learned potential (OrbMol-v2) plus a model of solvation (25 atoms): 872 s on 32 vCPUs (AMD EPYC).", "convergence of saddles, with the descents to their ends, by B3LYP-D4 in C-PCM water, in PySCF, 5 runs (25 atoms): 477 to 1,033 s each on 8 vCPUs (AMD EPYC, Intel Xeon).", "relaxation of the lowest candidates by B3LYP-D4 in C-PCM water, in PySCF, 4 runs (25 atoms): 397 to 482 s each on 8 vCPUs (AMD EPYC, Intel Xeon).", "vibrations by B3LYP-D4 in C-PCM water, in PySCF, 8 runs (17 to 25 atoms): 161 to 1,261 s each on 16 vCPUs (AMD EPYC, Intel Xeon).", "def2-TZVPD single points in PySCF, in four functionals in SMD water, and in ωB97M-V also in C-PCM and a vacuum, 16 runs (2 to 25 atoms): 11 to 1,035 s each on 4 vCPUs (AMD EPYC, Intel Xeon).", "search by a learned potential (OrbMol-v2) plus a model of solvation, 4 runs (2 to 8 atoms): 10 to 142 s each on 4 vCPUs (AMD EPYC).", "relaxation of the lowest candidates by B3LYP-D4 in C-PCM water, in PySCF, 5 runs (2 to 17 atoms): 12 to 150 s each on 4 vCPUs (AMD EPYC).", "vibrations by B3LYP-D4 in C-PCM water, in PySCF, 4 runs (2 to 8 atoms): 7 to 67 s each on 4 vCPUs (AMD EPYC).", "search by a learned potential (OrbMol-v2) plus a model of solvation (17 atoms): 483 s on 16 vCPUs (AMD EPYC)."]}